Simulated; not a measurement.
{"material": "amorphous Zn₇₅Si₂₅ oxide", "nominal_atomic_percent": {"O": 55.56, "Si": 11.11, "Zn": 33.33}, "how_its_cells_were_made": "The learned potential PET-MAD-S 1.6 cooled 6 melts of about 99 atoms (starting temperature 3300 to 3900 K) at 72 to 260 K/ps, with its pressure corrected to DFT's, to 45% of their starting temperature, and then to 300 K in a few ps. VASP, in r²SCAN+rVV10 without spin, then relaxed each glass's atoms and volume at 0 K. Springs kept the hot anions from pairing. So fast a quench leaves more disorder than a real glass has, and the composition may really crystallise or unmix.", "cell": "Number 4 of 6. One cell's values scatter about the glass's.", "atoms_in_the_cell": {"O": 55, "Si": 11, "Zn": 33}, "structure": {"method": "A learned potential's quench, last relaxed in r²SCAN+rVV10 by our DFT code.", "cubic_cell_side_angstrom": 10.679, "positions_angstrom": {"O": [[1.47, 10.21, 9.02], [8.79, 6.88, 6.68], [8.31, 5.71, 0.45], [7.93, 9.2, 1.45], [7.22, 0.17, 9.71], [2.73, 7.87, 10.03], [1.94, 7.9, 2.22], [6.59, 4.43, 2.77], [5.05, 0.28, 8.1], [8.41, 4.23, 5.91], [9.55, 3.82, 3.16], [10.01, 1.32, 2.79], [10.64, 5.62, 5.46], [8.94, 3.25, 8.98], [3.46, 3.32, 2.19], [1.12, 2.06, 9.47], [2.51, 4.05, 4.88], [8.19, 6.16, 4.21], [3.4, 6.36, 3.83], [5.18, 9.73, 4.44], [3.55, 8.56, 7.4], [0.78, 3.02, 1.43], [8.79, 2.72, 0.91], [1.74, 5.33, 1.98], [6.26, 7.57, 3.3], [7.83, 1.06, 4.93], [9.82, 10.14, 6.04], [6.18, 8.57, 8.74], [9.98, 6.93, 2.58], [5.99, 7.48, 5.91], [0.99, 7.79, 7.35], [2.15, 8.94, 5.23], [10.52, 9.46, 2.79], [2.68, 6.34, 6.26], [4.1, 3.16, 7.9], [2.62, 4.09, 10.53], [7.42, 10.27, 7.11], [0.47, 5.72, 9.43], [6.78, 5.36, 8.19], [0.05, 8.2, 0.44], [4.88, 4.96, 5.49], [4.7, 1.66, 4.9], [10.0, 0.36, 10.43], [2.51, 0.97, 6.74], [0.81, 3.89, 7.46], [7.72, 9.17, 4.71], [4.1, 5.76, 8.9], [4.11, 6.39, 1.41], [1.8, 0.24, 0.79], [4.76, 9.45, 0.87], [5.93, 3.69, 0.13], [9.41, 8.26, 8.96], [10.36, 2.23, 5.68], [2.06, 0.9, 4.04], [6.87, 1.0, 2.2]], "Si": [[0.91, 0.6, 10.11], [6.16, 8.48, 4.7], [2.77, 6.51, 2.36], [3.37, 5.39, 5.13], [2.17, 3.86, 1.37], [8.26, 10.4, 5.72], [0.27, 8.09, 2.05], [9.96, 2.74, 2.03], [2.38, 7.97, 6.47], [6.42, 10.15, 8.42], [9.02, 5.73, 5.55]], "Zn": [[8.59, 5.33, 2.31], [0.83, 0.63, 5.66], [6.33, 5.56, 4.37], [6.37, 10.42, 0.81], [4.6, 1.71, 6.77], [3.13, 10.34, 8.02], [6.06, 0.82, 3.93], [2.9, 9.35, 0.54], [2.19, 2.59, 7.84], [5.12, 4.9, 7.43], [9.51, 3.17, 7.2], [3.39, 10.38, 4.88], [9.82, 8.48, 7.08], [6.94, 2.85, 1.63], [3.25, 2.47, 3.94], [8.34, 7.92, 3.01], [5.03, 4.63, 1.66], [8.75, 10.67, 2.39], [2.4, 5.95, 9.82], [8.61, 1.62, 9.9], [9.0, 9.32, 10.48], [4.43, 7.66, 8.93], [4.41, 3.86, 9.68], [0.68, 5.82, 7.37], [0.17, 3.78, 9.48], [0.92, 8.34, 9.32], [1.05, 0.29, 2.59], [0.7, 3.83, 5.34], [9.6, 6.67, 10.18], [5.29, 7.92, 1.75], [7.46, 4.62, 9.78], [7.05, 7.15, 7.58], [8.77, 2.73, 4.61]]}}, "density": {"method": "The volume that VASP's r²SCAN+rVV10 gave after the learned potential's quench.", "known_error": "It was 4% from the measured density (root mean square) in 45 oxide glasses and dense films.", "g_per_cm3": 4.56}, "thermal_conductivity": {"method": "Calculated by the harmonic theory of Allen and Feldman, in r²SCAN+rVV10 without spin, by our plane-wave PAW DFT code. That relaxed the cell's atoms again at its volume, to 0.003 eV/Å, and found its force constants by perturbation theory, at 500 eV and Γ. They were interpolated to 4×4×4 wavevectors, with the long-ranged forces of the Born charges. A mode's diffusivity sums its couplings to the others by the heat flux, and we gave that sum's delta function a Gaussian's standard deviation of 1.1 meV, which is four spacings of the lower half of the modes. The modes have Bose–Einstein statistics, and the structure is frozen at every temperature. Anharmonicity, the long free paths of sound waves, any electrons' heat and a film's interfaces are left out.", "known_error": "It usually reads low, and it failed its check on films. For about 55 bulk oxide glasses at room temperature, it gave a median 0.8 of the measured value, and 0.65 to 1.1 for eight in ten. About a quarter of those were measured as diffusivities, which we multiplied by our own heat capacities. For 19 oxide and nitride films the median was 0.8 too, but that range was 0.5 to 1.6, and it predicted the changes between one laboratory's films no better than assuming none. In–Zn and In–Ga–Zn oxides read 0.45 to 0.75, and no oxide of Hf or Zr could be checked. Other temperatures are nearly unchecked, and the cold values can be much lower still, as Si₃N₄'s was at 100 K.", "at_300_k_w_per_m_k": 0.666, "along_x_y_and_z_at_300_k_w_per_m_k": [0.663, 0.697, 0.637], "by_temperature_w_per_m_k": {"100 K": 0.405, "150 K": 0.513, "200 K": 0.584, "250 K": 0.632, "300 K": 0.666, "400 K": 0.71, "500 K": 0.735, "600 K": 0.751}}, "dielectric_response": {"method": "Perturbation theory in r²SCAN+rVV10 by our DFT code, on a shifted 2×2×2 mesh, with the ions' part from the harmonic modes at Γ. One soft mode can dominate that part in a cell.", "known_error": "These weren't themselves checked against measurements. In 356 oxide cells both constants were a median 2% above those of a method in VASP, whose static constant erred by about 25% against measured oxides. That one was 1.6 to 1.8 times too high for five of nine films with much La or Zr, and only 0.4 to 0.6 of the four highest measured constants, those of Nb₂O₅, SrTa₂O₆, LaLuO₃ and a bismuth borate.", "electronic_dielectric_constant": 3.37, "static_dielectric_constant": 10.0, "mean_born_charges_e": {"O": -1.88, "Si": 3.22, "Zn": 2.06}}, "notes_on_the_results": {"remarks": ["1 of the 6 melts showed Bragg peaks at first, and ended amorphous only when cooled again, faster."]}, "run_times": ["r²SCAN+rVV10 relaxation, perturbation theory with a field and Allen–Feldman sums in our DFT code (99 atoms): 491 s on 16 vCPUs (AMD EPYC)."]}